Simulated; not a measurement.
{"formula": "Na4MgTeO6", "space_group": "C2", "property": "electric field gradients and quadrupole couplings", "method": {"name": "r²SCAN", "program": "dft", "known_error": "In our tests on 74 crystals, 83 quadrupole couplings of various elements lay typically 10% from the measured ones, and within 25% four times in five, though small ones can be far off."}, "notes": ["The gradients are for atoms at rest. Vzz is the tensor's principal value of largest size. A coupling is the size of eQVzz/h, for the isotope's tabulated quadrupole moment Q (Stone, IAEA, INDC(NDS)-0833, 2021). A site's number counts its element's sites in the structure's order.", "Spin–orbit coupling is left out, which can move the gradients at and beside Te. In our tests it moved some heavy elements' by next to nothing, and Bi's in Bi₂Se₃ by over half.", "The remaining notes are on the crystal's structure and ground state.", "The gap in r²SCAN is typically 20 to 30% too narrow, by our tests."], "caution": "Some of these results are doubtful; see the notes after them.", "structure": {"cell": {"a": 5.449, "b": 9.397, "c": 5.67, "beta": 109.25}, "sites": [["Na", "2a", 0, 0, 0], ["Na", "2a", 0, 0.3177, 0], ["Na", "2a", 0, 0.6637, 0], ["Na", "2b", 0, 0.1597, 0.5], ["Mg", "2b", 0, 0.8273, 0.5], ["Te", "2b", 0, 0.4927, 0.5], ["O", "4c", 0.2001, 0.6477, 0.7077], ["O", "4c", 0.225, 0.4811, 0.296], ["O", "4c", 0.2361, 0.351, 0.709]], "relaxed_in": "r²SCAN", "starting_structure": "a guess, made by putting other elements into another crystal's structure, and relaxing or resizing it with learned potentials"}, "values": {"sites": {"Na1": {"Vzz_1e21_V_per_m2": -2.07, "asymmetry": 0.83, "Vzz_axis": "at 38° to its shortest bond (to O)", "isotope": "23Na", "quadrupole_coupling_size_MHz": 5.2, "highest_NQR_line_MHz": 2.88}, "Na2": {"Vzz_1e21_V_per_m2": -1.05, "asymmetry": 0.19, "Vzz_axis": "at 48° to its shortest bond (to O)", "isotope": "23Na", "quadrupole_coupling_size_MHz": 2.63, "highest_NQR_line_MHz": 1.32}, "Na3": {"Vzz_1e21_V_per_m2": -2.01, "asymmetry": 0.19, "Vzz_axis": "at 14° to its shortest bond (to O)", "isotope": "23Na", "quadrupole_coupling_size_MHz": 5.06, "highest_NQR_line_MHz": 2.55}, "Na4": {"Vzz_1e21_V_per_m2": 1.09, "asymmetry": 0.1, "Vzz_axis": "at 64° to its shortest bond (to O)", "isotope": "23Na", "quadrupole_coupling_size_MHz": 2.73, "highest_NQR_line_MHz": 1.37}, "Mg": {"Vzz_1e21_V_per_m2": 0.83, "asymmetry": 0.18, "isotope": "25Mg", "quadrupole_coupling_size_MHz": 4.01, "highest_NQR_line_MHz": 1.19}, "Te": {"Vzz_1e21_V_per_m2": -2.24, "asymmetry": 0.13}, "O1": {"Vzz_1e21_V_per_m2": 11.3, "asymmetry": 0.15, "isotope": "17O", "quadrupole_coupling_size_MHz": 6.99, "highest_NQR_line_MHz": 2.09}, "O2": {"Vzz_1e21_V_per_m2": 11.7, "asymmetry": 0.14, "isotope": "17O", "quadrupole_coupling_size_MHz": 7.24, "highest_NQR_line_MHz": 2.16}, "O3": {"Vzz_1e21_V_per_m2": 11.3, "asymmetry": 0.14, "isotope": "17O", "quadrupole_coupling_size_MHz": 7.02, "highest_NQR_line_MHz": 2.1}}}, "ground_state": {"method": "r²SCAN", "program": "dft", "energy_above_hull_meV_per_atom": 0, "magnetic_order": "none"}, "notes_on_the_results": {"notes": ["Where the asymmetry is near 1, Vzz's sign and axis say little."]}, "run_times": {"this_property": ["r²SCAN single point with electric field gradients (12 atoms, 256 k-points): 22 s on 4 vCPUs (AMD EPYC)."]}}